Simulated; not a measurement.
{"formula": "PbTiO3", "space_group": "P4mm", "property": "a dopant's or impurity's charge states, levels and formation energy", "of": {"defect": "S on O's site", "site": ["O", "1b", 0.5, 0.5, 0.8398]}, "series": ["Guests on O's site in PbTiO3 (P4mm)", "S on O's site in different crystals"], "results": {"r²SCAN": {"method": {"name": "r²SCAN supercell at one k-point, searched from several starting structures in PBEsol, corrected for its size, and set against HSE06's band edges, with the energies of the states that are stable or nearly so from a larger supercell of 115 atoms", "program": "VASP 6.6.1 for the supercells and the alignment of the band edges, and our DFT code for the host's permittivities, gap in HSE06 and competing phases, with our own scripts for the search, the relaxations and the size correction", "known_error": "As it's run here, against 16 measured levels of s and p elements on a site (12 in Si or Ge), this method was 0.09 eV off on average, or 7% of the gap (34% at worst), where guessing mid-gap is 31% off. That passed our mark. It gave no value for 2 more. The tests of the method as it's run here weren't blind: the calculation, and our rules for which values count, were refined after results on those cases had been seen, though nothing was fitted to them. Formation energies were checked only for 8 interstitial 3d metals in Si, and were 0.43 eV (16%) from measured ones on average, and mostly too low.", "formation_energies": "They are VASP's, all lowered by 0.06 eV, which is our DFT code's difference from it on single points at a charge of 0, each with its own elements. That is because VASP's PAW files here are lighter."}, "values": {"host_band_gap_in_HSE06_eV": 3.06, "stable_charges": [6, 0], "further_charges_may_be_stable": true, "transition_levels": [{"charges": "+6/0", "above_valence_band_eV": 0.47, "below_conduction_band_eV": 2.58}], "formation_energy_with_fermi_level_at_valence_band_top_eV": {"+6": -1.03, "+5": -0.28, "+4": 0.12, "+3": 0.53, "+1": 1.34, "0": 1.81}, "formation_energy_with_fermi_level_in_mid_gap_eV": 1.81, "growth_for_these_energies": {"favours_the_defect": "most", "chemical_potentials_from_elements_at_0_K_eV": {"S": -0.68, "O": -2.04}, "in_equilibrium_with": ["solid PbS from the Materials Project", "solid PbTi₃O₇ from the Materials Project"]}}, "bader_charges": {"method": "Bader's partition of r²SCAN's density in our DFT code, on VASP's structures and spins, in units of e. They are usually much smaller than formal charges.", "by_the_cell's_charge": {"+6": {"guest": 1.87, "atom_that_it_replaces": -1.18, "nearest_neighbours": [{"element": "O", "count": 2, "mean_charge": -1.32, "in_the_perfect_crystal": -1.22}]}, "0": {"guest": -1.06, "atom_that_it_replaces": -1.18, "nearest_neighbours": [{"element": "Ti", "count": 2, "mean_charge": 2.27, "in_the_perfect_crystal": 2.28}]}}}, "second_code": {"method": "Our DFT code repeated the stable states in r²SCAN as single points on VASP's structures and spins, with its own PAW files and its own energies of the elements. It then searched each for a lower electronic state, with the spin free and the atoms held. The structures, the band edges, any change in a larger supercell and any hydrogen-like estimate are taken from the first calculation, so those aren't checked.", "levels_above_valence_band": {"(+6/0)": {"VASP_eV": 0.47, "dft_eV": 0.49, "difference_as_percent_of_the_gap": 0.5}}, "formation_energy_from_the_elements_in_mid_gap": {"VASP_eV": 3.24, "dft_eV": 3.18, "difference_as_percent": -1.9}, "search_by_charge": {"+6": "It found no state more than 0.05 eV lower.", "0": "It found no state more than 0.05 eV lower."}}, "g0w0": {"method": "Our DFT code ran G₀W₀ from r²SCAN, without spin–orbit coupling, on the host's own cell, with a k-mesh of 4×4×3, and on the defect's closed shells, with the supercell's 60 sites and one k-point. A closed shell's quasiparticle gives the level with the atoms held, and our own code corrects that for the cell's size, taking its charge as a point. VASP's energy of the relaxation that follows is added where an electron leaves, and subtracted where one arrives. A level that takes several electrons at once is the mean of its steps. These levels weren't converged in the cell's size or checked against measurements, and a d or f level can depend strongly on the functional from which G₀W₀ starts.", "host's_gap_eV": 3.33, "levels": {"(+6/0)": {"r²SCAN's_level_as_percent_of_HSE06's_gap": 16, "G₀W₀'s_level_above_its_valence_band_eV": 0.52, "as_percent_of_its_gap": 16, "steps": [{"from_charge": 6, "to_charge": 5, "G₀W₀'s_level_with_the_atoms_held_eV": 1.5, "r²SCAN's_relaxation_energy_eV": 0.71, "change_in_a_larger_supercell_eV": 0.04}, {"from_charge": 4, "to_charge": 5, "G₀W₀'s_level_with_the_atoms_held_eV": -0.46, "r²SCAN's_relaxation_energy_eV": 0.85, "change_in_a_larger_supercell_eV": 0.01}, {"from_charge": 4, "to_charge": 3, "G₀W₀'s_level_with_the_atoms_held_eV": 1.32, "r²SCAN's_relaxation_energy_eV": 0.8, "change_in_a_larger_supercell_eV": -0.02}, {"from_charge": 2, "to_charge": 3, "G₀W₀'s_level_with_the_atoms_held_eV": -0.34, "r²SCAN's_relaxation_energy_eV": 0.75, "doubt": "Relaxed from its copy nearest the initial structure, the final state lies 0.09 eV higher in this supercell, so the relaxation energy is unsure by at least that difference.", "change_in_a_larger_supercell_eV": 0.06}, {"from_charge": 2, "to_charge": 1, "G₀W₀'s_level_with_the_atoms_held_eV": 1.3, "r²SCAN's_relaxation_energy_eV": 0.83, "change_in_a_larger_supercell_eV": -0.03}, {"from_charge": 0, "to_charge": 1, "G₀W₀'s_level_with_the_atoms_held_eV": -0.03, "r²SCAN's_relaxation_energy_eV": 0.44, "change_in_a_larger_supercell_eV": 0.05}]}}}}, "HSE06": {"method": {"name": "HSE06 supercell at one k-point, with the atoms relaxed from where r²SCAN left them after a search in PBEsol, and corrected for its size, with r²SCAN's changes of energy in a larger supercell of 115 atoms", "program": "Our DFT code, after the semilocal runs in VASP 6.6.1, with our own scripts for the search, the relaxations and the size correction", "known_error": "As it's run here, against 18 measured levels of s and p elements on a site (13 in Si or Ge), this method was 0.08 eV off on average, or 9% of the gap (36% at worst), and mostly too high, where guessing mid-gap is 32% off. That passed our mark. The tests of the method as it's run here weren't blind: the calculation, and our rules for which values count, were refined after results on those cases had been seen, though nothing was fitted to them."}, "values": {"host_band_gap_eV": 3.12, "stable_charges": [6, 0], "further_charges_may_be_stable": true, "transition_levels": [{"charges": "+6/0", "above_valence_band_eV": 0.55, "below_conduction_band_eV": 2.57}]}}, "DD-RSH-CAM": {"method": {"name": "DD-RSH-CAM supercell at one k-point, with the atoms relaxed from where r²SCAN left them after a search in PBEsol, and corrected for its size, with r²SCAN's changes of energy in a larger supercell of 115 atoms", "program": "Our DFT code, after the semilocal runs in VASP 6.6.1, with our own scripts for the search, the relaxations and the size correction", "known_error": "As it's run here, against 16 measured levels of s and p elements on a site (13 in Si or Ge), this method was 0.10 eV off on average, or 10% of the gap (42% at worst), and mostly too high, where guessing mid-gap is 31% off. That passed our mark. It gave no value for 2 more. The tests of the method as it's run here weren't blind: the calculation, and our rules for which values count, were refined after results on those cases had been seen, though nothing was fitted to them."}, "values": {"host_band_gap_eV": 3.86, "stable_charges": [6, 0], "further_charges_may_be_stable": true, "transition_levels": [{"charges": "+6/0", "above_valence_band_eV": 0.85, "below_conduction_band_eV": 3.01}]}}}, "formation_energy_from_the_elements_in_mid_gap": {"about": "The guest comes from its element at 0 K, and any atom that it replaces returns to its own, so no compound limits their chemical potentials. The Fermi level is in the middle of HSE06's gap, and each method has its own lowest charge there. The elements have r²SCAN's structures and magnetic orders in each method, but for weak moments and moves worth under 0.05 eV, and any change that r²SCAN found in a larger supercell is added in each. Unless it's noted otherwise, the r²SCAN and rev-vdW-DF2 values are VASP's, shifted by our DFT code's difference from it on single points in r²SCAN. The HSE06 value comes from the same code and supercells as its levels, with no dispersion forces. The rev-vdW-DF2 value comes from single points in VASP on r²SCAN's structures and spins, at each charge within 0.5 eV of the lowest in r²SCAN. HSE06's and rev-vdW-DF2's formation energies haven't been checked against measurements.", "r²SCAN": {"program": "VASP, shifted towards our DFT code", "charge": 0, "energy_eV": 3.18}, "HSE06": {"program": "our DFT code", "charge": 0, "energy_eV": 3.06, "by_charge_with_fermi_level_at_valence_band_top_eV": {"+6": -0.22, "0": 3.06}}, "rev-vdW-DF2": {"program": "VASP, shifted towards our DFT code", "charge": 0, "energy_eV": 3.13}, "agreement": {"on_the_sign": "they agree", "spread_eV": 0.12, "spread_as_percent_of_the_mean_size": 4}}, "explaining_quantities": {"about": "These are for the first supercell, and the charges that came out stable, except those whose energy is only an estimate. Each functional relaxes from the last one's structure, and stops once it's predicted to gain under 8 meV more (16 in r²SCAN, after its first step), so distances may be a few hundredths of an Å off its own minimum, or still the last one's. One k-point can split bonds that should be equal, by as much as 6% for a soft centre in a narrow gap, and so a splitting of that size doesn't show a real distortion. A guest's move off its site may be false too. Orbitals are Kohn–Sham ones at the supercell's one k-point, which misses the band edges, and count from that functional's own valence-band top with no correction for the cell's charge, so they aren't transition levels. The nearest atoms needn't all be bonded.", "host_band_edges_on_r²SCAN's_structure_with_the_mean_potentials_aligned": {"r²SCAN": {"valence_band_top_eV": 0.0, "conduction_band_bottom_eV": 2.14}, "HSE06": {"valence_band_top_eV": -0.37, "conduction_band_bottom_eV": 2.69}}, "host_static_permittivity_in_r²SCAN_principal_values": [16.8, 52.2, 52.2], "r²SCAN": {"moments_and_shares": "within VASP's atomic spheres", "nearest_atoms_of_the_replaced_atom_Å": {"Ti": [1.76]}, "by_charge": {"+6": {"nearest_atoms_Å": {"O": [1.52, 1.54]}, "guest_off_its_site_Å": 2.06, "largest_move_of_a_host_atom_Å": 0.68, "the_cell's_moment_μB": 0, "highest_filled_orbital": {"eV": -0.49, "percent_on_the_guest": 1}, "lowest_empty_orbital": {"eV": 1.24, "percent_on_the_guest": 23}}, "0": {"no_atom_moved_in_this_functional": true, "nearest_atoms_Å": {"Ti": [2.28, 2.76], "Pb": [2.83, 2.83, 2.84, 2.85]}, "guest_off_its_site_Å": 0.01, "largest_move_of_a_host_atom_Å": 0.52, "the_cell's_moment_μB": 0, "highest_filled_orbital": {"eV": -0.06, "percent_on_the_guest": 27}, "lowest_empty_orbital": {"eV": 2.1, "percent_on_the_guest": 0}}}}, "HSE06": {"moments_and_shares": "Hirshfeld's and Voronoi's, in our DFT code", "nearest_atoms_of_the_replaced_atom_Å": {"Ti": [1.72]}, "by_charge": {"+6": {"nearest_atoms_Å": {"O": [1.51, 1.54]}, "guest_off_its_site_Å": 2.08, "largest_move_of_a_host_atom_Å": 0.71, "the_cell's_moment_μB": 0, "highest_filled_orbital": {"eV": -0.45, "percent_on_the_guest": 6}, "lowest_empty_orbital": {"eV": 1.95, "percent_on_the_guest": 26}}, "0": {"nearest_atoms_Å": {"Ti": [2.27, 2.76], "Pb": [2.83, 2.84, 2.84]}, "guest_off_its_site_Å": 0.04, "largest_move_of_a_host_atom_Å": 0.51, "the_cell's_moment_μB": 0, "highest_filled_orbital": {"eV": 0.0, "percent_on_the_guest": 32}, "lowest_empty_orbital": {"eV": 3.09, "percent_on_the_guest": 0}}}}, "DD-RSH-CAM": {"moments_and_shares": "Hirshfeld's and Voronoi's, in our DFT code", "nearest_atoms_of_the_replaced_atom_Å": {"Ti": [1.71]}, "by_charge": {"+6": {"nearest_atoms_Å": {"O": [1.5, 1.52]}, "guest_off_its_site_Å": 2.08, "largest_move_of_a_host_atom_Å": 0.73, "the_cell's_moment_μB": 0, "highest_filled_orbital": {"eV": -0.4, "percent_on_the_guest": 8}, "lowest_empty_orbital": {"eV": 2.59, "percent_on_the_guest": 26}}, "0": {"nearest_atoms_Å": {"Ti": [2.28, 2.77], "Pb": [2.84, 2.84, 2.84]}, "guest_off_its_site_Å": 0.05, "largest_move_of_a_host_atom_Å": 0.52, "the_cell's_moment_μB": 0, "highest_filled_orbital": {"eV": 0.08, "percent_on_the_guest": 33}, "lowest_empty_orbital": {"eV": 3.82, "percent_on_the_guest": 0}}}}}, "structure": {"host": {"relaxed_in": "r²SCAN", "relaxed_by": "our DFT code", "cell": {"a": 3.842, "c": 4.483}, "sites": [["Pb", "1a", 0, 0, 0], ["Ti", "1b", 0.5, 0.5, 0.4515], ["O", "1b", 0.5, 0.5, 0.8398], ["O", "2c", 0.5, 0, 0.3487]], "starting_structure": "a measured one from the Crystallography Open Database"}, "defect_in_r²SCAN": {"supercell_vectors_Å": [[7.685, -3.842, 4.483], [3.842, 7.685, -4.483], [-3.842, 7.685, 4.483]], "the_16_nearest_atoms_from_the_guest_by_charge_Å": {"+6": [["O", 1.47, 0.02, -0.38], ["O", -0.05, 0.01, 1.54], ["Pb", -0.16, -2.55, 0.28], ["Pb", -0.16, 2.57, 0.26], ["O", -0.15, 0.01, -2.59], ["Ti", 1.75, 0.02, -2.52], ["Ti", 1.89, 0.0, 2.47], ["O", 1.72, -1.9, 1.94], ["Ti", -2.14, -0.01, 2.43], ["O", -1.93, -1.88, 1.89], ["O", 1.71, 1.94, 2.04], ["O", -1.95, 1.87, 1.9], ["Ti", -2.07, 0.0, -2.74], ["O", 1.75, -1.94, -2.51], ["O", 1.76, 1.94, -2.52], ["O", -2.03, -1.91, -2.48]], "0": [["Ti", -0.02, -0.01, -2.28], ["Ti", -0.02, -0.02, 2.76], ["Pb", 1.92, -1.97, 0.68], ["Pb", 1.95, 1.94, 0.7], ["Pb", -1.97, 1.92, 0.68], ["Pb", -1.97, -1.94, 0.68], ["O", 1.93, -0.01, 2.37], ["O", -1.94, -0.02, 2.36], ["O", -0.01, 1.92, 2.38], ["O", -0.01, -1.95, 2.36], ["O", 1.93, 0.0, -2.41], ["O", -0.01, -1.95, -2.41], ["O", -0.02, 1.94, -2.41], ["O", -1.96, -0.01, -2.41], ["O", -0.02, 3.73, -0.04], ["O", -0.01, -3.75, -0.06]]}}}, "notes": {"on all the methods": ["Charges from +6 to −2 were calculated, in a supercell of 60 atoms whose images lie 9.7 Å apart. There, at one mean-value k-point, away from Γ, VASP relaxed 142 defect structures with PBEsol, and then, with r²SCAN, the best at each charge that the defect held. A relaxation stops, often at its first step in the second functional, once it is predicted to gain under 4 meV more in the first or 8 meV in the second (16 after its first step), and that gain is counted. One that runs out of steps may have up to 50 meV left. The size correction (after Kumagai and Oba) uses a static permittivity of 17 to 52 by axis. Of the structures in PBEsol, 60 began from random distortions on the reported site, at charges of +6, +5, +4, +3, +2, +1 and 0, and twelve of these came to no usable end. Where PBEsol left other forms near the best there, the lowest few were relaxed in r²SCAN too. Last, eight in PBEsol began from the best structure of a nearby charge. That stage, with its finds carried to nearby charges, lowered the first supercell's own state by 1.05 eV at +6 and 0.38 eV at +5. Each of two sites of O had its own search through the charges. The numbers here are for the site O1, on which the defect costs least in r²SCAN, to within 0.1 eV, in mid-gap.", "The levels on the other site are only for information, and are from r²SCAN's energies in the first supercell, counted from HSE06's valence-band top. On O2 it costs 0.92 eV more in mid-gap, and has (+6/0) at 0.63 eV.", "No charge more positive than +6 was calculated, though it may reach one, so a level may be missing, and the formation energy too high.", "At a charge of +6 it has moved so far that it is really an interstitial beside a vacancy.", "An electron that might trap itself beside it wasn't sought.", "Only the nearest neighbours are listed, so longer bonds may be left out.", "An element's sites are numbered in the order in which the structure lists them.", "Every value leaves out spin–orbit coupling, which in r²SCAN narrows the host's gap by 0.02 eV (1%).", "The host was relaxed with its symmetry kept. On a coarser k-mesh that both codes took, VASP's gap with the supercell's PAW files differs from our DFT code's in HSE06 by −0.065 eV (−2.1%), and in DD-RSH-CAM by −0.062 eV (−1.7%). The conduction-band bottom is set by our DFT code's gap, so depths below it from VASP's cells would change by as much against VASP's own.", "DD-RSH-CAM's share of exact exchange comes from the electronic permittivity in r²SCAN, and wasn't made self-consistent. Fitted to the screening in the random-phase approximation on r²SCAN's bands, its inverse range is 1.40 Å⁻¹.", "The search can still miss a lower structure. In 91 settled defects of a random sample, twelve further random starting structures at each charge that they held lowered the least energy at some Fermi level by over 0.1 eV in 11, in r²SCAN's first supercell. The median of those falls was 0.4 eV (17% of the gap), and the largest 1.9 eV. Counting unstable charges too, 27 of 424 states fell by over 0.1 eV. This record's values include no such further random structures.", "At a charge of +5, the stage with random starts replaced the search's earlier state, for a gain of under 0.5 eV. That earlier state didn't go on to any larger supercell or hybrid, where it could be the lower. ", "To scale any error here, 0.1 eV is 3.3% of this crystal's gap in HSE06. The tests and other runs of ours that the methods' notes cite mostly used earlier builds of the programs."], "on r²SCAN": ["Aligned by the mean electrostatic potential, HSE06's valence-band top lies 0.37 eV below r²SCAN's, and its conduction-band bottom 0.55 eV above r²SCAN's, whose gap is 2.14 eV with the supercell's settings. Unless it is said below, a deep level stays put while those edges move, so its depth changes by that edge's shift.", "With r²SCAN, VASP also relaxed the states that are stable or nearly so in a larger supercell, of 115 atoms whose images lie 12.2 Å apart, and corrected them likewise. That changed their energies by −0.11 eV at +6, −0.07 eV at +5, −0.06 eV at +4, −0.07 eV at +3, −0.02 eV at +2, −0.04 eV at +1, 0.00 eV at +1 with the hole trapped and +0.01 eV at 0. The results include those changes, while the structures and the relaxation that follows a capture are the first cell's. Any other charge takes the change of the nearest one that was repeated without a trapped carrier. Counting from the valence-band top, the first cell alone gave (+6/0) at 0.45 eV.", "The level (+6/0) takes more than one electron at once (negative U), and there the charge +5 lies 0.28 eV higher, +4 lies 0.20 eV higher, +3 lies 0.14 eV higher, +2 lies 0.13 eV higher and +1 lies 0.00 eV higher.", "At a charge of 0, it has 2 Ti at 2.28 to 2.76 Å, where O had 2 Ti at 1.74 to 2.74 Å. At a charge of +6, it has 2 O at 1.52 to 1.54 Å, where O had 1 Ti at 1.74 Å (of which 1 Ti is now 3.43 Å away), and lies 2.1 Å off the site.", "At a charge of +6 the defect can capture an electron from the conduction-band bottom, which frees 2.30 eV. Of that relaxation, 0.29 eV is the correction for the cell's size, mostly for the ions' polarisation beyond it. The motion and its forces are only those within the cell. By the forces that set off that motion, the phonons' mean energy is 57 meV. That makes the band 0.48 eV wide at half its height in the cold, and 0.53 eV at 300 K. The two states' parabolas cross 0.89 eV up, which is the classical barrier to capture without light. Any error in HSE06's gap passes into these energies. This capture is at the level (+6/+5), 0.75 eV above the valence-band top and 2.30 eV below the conduction-band bottom. That isn't among the levels above, since the state at a charge of +5 misses being stable by 0.28 eV where it comes nearest. In that state, with one unpaired electron, it has 2 O at 1.55 Å, where O had 1 Ti at 1.74 Å (of which 1 Ti is now 3.46 Å away), and lies 2.0 Å off the site, and 2 Pb atoms have moved 0.8 Å away from the defect's site. Stiff modes rule the phonons' mean energy, and far softer ones the atoms' motion, so that Huang–Rhys factor can't be trusted. In our tests of an earlier version of this method in GaN, emission peaks were 0.15 to 0.9 eV too low, or 4 to 26% of its gap.", "At a charge of +6 the correction for the cell's size is 2.1 eV. It takes the charge as a point, and hasn't been tested here at so high a charge, so what rests on that state is less sure than usual.", "O₂ is taken as no richer than at 1000 K and 1 bar, and all else is at 0 K. With the Fermi level less than 0.17 eV above the valence-band top its energy is below zero, so it would form until it had pushed the Fermi level back.", "The size correction reaches 2.1 eV in the first supercell, so the energy at a charge of +6 is less sure. In such a compound of Pb and Ti, HSE06's gap may be too wide as well as too narrow, and the levels' depths err with it. The edges' error also passes into the formation energies of charged states, and of those with a shallow or localised carrier.", "The chemical potentials rest on energies at 0 K in r²SCAN, by our DFT code, of the elements, the host and any competing phases, each relaxed within its symmetry and searched for lower magnetic states in small cells. Those phases were picked from lists of known and predicted crystals by earlier calculations and learned potentials' estimates, so one may have been missed. Unmeasured cells that seem to be only the host with a little of the guest weren't counted.", "The formation energy depends only on the difference between the two chemical potentials, and other pairs may give the same."], "on HSE06": ["Our DFT code then relaxed the perfect cell and eight of the defect's structures in HSE06, on the same lattice. The perfect cell's atoms moved by up to 0.04 Å, which gained 0.22 eV, and the defect's structures were given the same moves beforehand. The valence-band top and the gap of 3.12 eV are HSE06's by our DFT code for the crystal's own cell, whose atoms were relaxed likewise, but on a k-mesh and with its symmetry kept. That widened the gap by 0.06 eV.", "At each structure's end our DFT code searched for a lower electronic state, with the net spin free. The atoms were held in that search, so it can miss a state that is lower only once they have moved. For the states that count it found none more than 0.03 eV lower.", "With r²SCAN, VASP also relaxed the states that are stable or nearly so in a larger supercell, of 115 atoms whose images lie 12.2 Å apart, and corrected them likewise. That changed their energies by −0.11 eV at +6, −0.07 eV at +5, −0.06 eV at +4, −0.07 eV at +3, −0.02 eV at +2, −0.04 eV at +1 and +0.01 eV at 0. HSE06 wasn't run in that cell, and its energies at those charges are given the same changes. Any other charge takes the change of the nearest one that was repeated without a trapped carrier. Where its own hole is spread and not trapped, that state takes the change of the one without it.", "As the Fermi level rises through the gap, the defect's charge goes from +6 to 0. (+6/0) lies 0.55 eV above the valence-band top and 2.57 eV below the conduction-band bottom. It takes more than one electron at once (negative U), and there the charge +5 lies 0.26 eV higher, +4 lies 0.15 eV higher, +3 lies 0.12 eV higher, +2 lies 0.23 eV higher and +1 lies 0.09 eV higher. No negative state was found to be stable in the gap.", "Counting from the valence-band top, the study from r²SCAN's energies, in HSE06's gap of 3.06 eV on r²SCAN's structure, has (+6/0) at 0.47 eV.", "At a charge of 0, it has 2 Ti at 2.27 to 2.76 Å, where O had 2 Ti at 1.70 to 2.78 Å. At a charge of +6, it has 2 O at 1.51 to 1.54 Å, where O had 1 Ti at 1.70 Å (of which 1 Ti is now 3.46 Å away), and lies 2.1 Å off the site, and one Ti atom has moved 0.7 Å away from the defect's site.", "At a charge of +4 it can rearrange, but the best such structure that was found misses being stable by 0.15 eV where it comes nearest: it has 1 O at 1.58 Å, where O had 1 Ti at 1.70 Å (of which 1 Ti is now 2.43 Å away), and lies 1.2 Å off the site, and one Ti atom has moved 0.8 Å away from the defect's site.", "The defect's own relaxation in HSE06 gained 0.11 eV at +6, 0.09 eV at +5, 0.12 eV at +4, 0.05 eV at +3, 0.07 eV at +2, 0.02 eV at +1 and 0.02 eV at 0.", "The following capture's numbers are only for information, and aren't settled, since one of its two states isn't counted as stable. At a charge of +6 the defect can capture an electron from the conduction-band bottom, which frees 2.31 eV. The atoms then move, by 6.0 amu^½ Å in mass-weighted distance, and give 0.76 eV to phonons, so the emission peaks at 1.55 eV. Of that relaxation, 0.28 eV is the correction for the cell's size, mostly for the ions' polarisation beyond it. The motion and its forces are only those within the cell. By the forces that set off that motion, the phonons' mean energy is 59 meV, and so the Huang–Rhys factor is 13. That makes the band 0.50 eV wide at half its height in the cold, and 0.55 eV at 300 K. The two states' parabolas cross 0.79 eV up, which is the classical barrier to capture without light. Any error in HSE06's gap passes into these energies. This capture is at the level (+6/+5), 0.80 eV above the valence-band top and 2.31 eV below the conduction-band bottom. That isn't among the levels above, since the state at a charge of +5 misses being stable by 0.26 eV where it comes nearest. In that state, with one unpaired electron and 31% of the atoms' spin on one S, it has 2 O at 1.54 Å, where O had 1 Ti at 1.70 Å (of which 1 Ti is now 3.48 Å away), and lies 2.0 Å off the site, and 2 Pb atoms have moved 0.7 to 0.8 Å off their sites.", "At a charge of +6 the correction for the cell's size is 0.8 eV. It takes the charge as a point, and hasn't been tested here at so high a charge, so what rests on that state is less sure than usual.", "In such a compound of Pb and Ti, HSE06's gap may be too wide as well as too narrow, and the levels' depths err with it."], "on DD-RSH-CAM": ["Our DFT code then relaxed the perfect cell and eight of the defect's structures in DD-RSH-CAM, on the same lattice. The perfect cell's atoms moved by up to 0.05 Å, which gained 0.43 eV, and the defect's structures were given the same moves beforehand. The valence-band top and the gap of 3.86 eV are DD-RSH-CAM's by our DFT code for the crystal's own cell, whose atoms were relaxed likewise, but on a k-mesh and with its symmetry kept. That widened the gap by 0.10 eV. DD-RSH-CAM's share of exact exchange falls from 100% at short range to 17% at long range, which is the inverse of the crystal's electronic permittivity, and is half way between at 0.3 Å. Where a band edge is made of d levels whose shell isn't full, DD-RSH-CAM's gap can be far too wide: by 1 to 3 eV in the monoxides from MnO to NiO (Liu et al., 2020, J. Phys.: Condens. Matter 32, 015502). In our tests it is 0.7 eV too wide in TiO₂, whose shell is empty, and in LiCoO₂, whose cobalt has no moment, it is 6.5 eV where HSE06 gives 4.2.", "At each structure's end our DFT code searched for a lower electronic state, with the net spin free. The atoms were held in that search, so it can miss a state that is lower only once they have moved. For the states that count it found none more than 0.03 eV lower.", "With r²SCAN, VASP also relaxed the states that are stable or nearly so in a larger supercell, of 115 atoms whose images lie 12.2 Å apart, and corrected them likewise. That changed their energies by −0.11 eV at +6, −0.07 eV at +5, −0.06 eV at +4, −0.07 eV at +3, −0.02 eV at +2, −0.04 eV at +1 and +0.01 eV at 0. DD-RSH-CAM wasn't run in that cell, and its energies at those charges are given the same changes. Any other charge takes the change of the nearest one that was repeated without a trapped carrier. Where its own hole is spread and not trapped, that state takes the change of the one without it.", "As the Fermi level rises through the gap, the defect's charge goes from +6 to 0. (+6/0) lies 0.85 eV above the valence-band top and 3.01 eV below the conduction-band bottom. It takes more than one electron at once (negative U), and there the charge +5 lies 0.27 eV higher, +4 lies 0.21 eV higher, +3 lies 0.24 eV higher, +2 lies 0.23 eV higher and +1 lies 0.08 eV higher. No negative state was found to be stable in the gap.", "Counting from the valence-band top, the study from r²SCAN's energies, in HSE06's gap of 3.1 eV, has (+6/0) at 0.47 eV. That puts (+6/0) 2.58 eV below HSE06's conduction-band bottom.", "At a charge of 0, it has 2 Ti at 2.28 to 2.77 Å, where O had 2 Ti at 1.69 to 2.80 Å. At a charge of +6, it has 2 O at 1.50 to 1.52 Å, where O had 1 Ti at 1.69 Å (of which 1 Ti is now 3.48 Å away), and lies 2.1 Å off the site, and one Ti atom has moved 0.7 Å away from the defect's site.", "At a charge of +4 it can rearrange, but the best such structure that was found misses being stable by 0.21 eV where it comes nearest: it has 1 O at 1.58 Å, where O had 1 Ti at 1.69 Å (of which 1 Ti is now 2.44 Å away), and lies 1.3 Å off the site, and one Ti atom has moved 0.8 Å away from the defect's site.", "The defect's own relaxation in DD-RSH-CAM gained 0.26 eV at +6, 0.22 eV at +5, 0.19 eV at +4, 0.10 eV at +3, 0.11 eV at +2, 0.04 eV at +1 and 0.04 eV at 0.", "The following capture's numbers are only for information, and aren't settled, since one of its two states isn't counted as stable. At a charge of +6 the defect can capture an electron from the conduction-band bottom, which frees 2.73 eV. The atoms then move, by 6.0 amu^½ Å in mass-weighted distance, and give 0.87 eV to phonons, so the emission peaks at 1.86 eV. Of that relaxation, 0.31 eV is the correction for the cell's size, mostly for the ions' polarisation beyond it. The motion and its forces are only those within the cell. By the forces that set off that motion, the phonons' mean energy is 60 meV, and so the Huang–Rhys factor is 15. That makes the band 0.54 eV wide at half its height in the cold, and 0.59 eV at 300 K. The two states' parabolas cross 0.99 eV up, which is the classical barrier to capture without light. Any error in DD-RSH-CAM's gap passes into these energies. This capture is at the level (+6/+5), 1.13 eV above the valence-band top and 2.73 eV below the conduction-band bottom. That isn't among the levels above, since the state at a charge of +5 misses being stable by 0.27 eV where it comes nearest. In that state, with one unpaired electron and 32% of the atoms' spin on one S, it has 2 O at 1.53 Å, where O had 1 Ti at 1.69 Å (of which 1 Ti is now 3.49 Å away), and lies 2.0 Å off the site, and 2 Pb atoms have moved 0.7 to 0.8 Å off their sites.", "At a charge of +6 the correction for the cell's size is 0.8 eV. It takes the charge as a point, and hasn't been tested here at so high a charge, so what rests on that state is less sure than usual."]}, "run_times": ["HSE06 single point, with a search for lower states, in our DFT code, 2 runs (60 atoms): 387 to 396 s each on 8 vCPUs (AMD EPYC, Intel Xeon).", "HSE06 relaxation, with a search for lower states, in our DFT code, 9 runs (60 atoms): 192 to 2,068 s each on 8 vCPUs (AMD EPYC, Intel Xeon).", "HSE06 band edges of the host in our DFT code (5 atoms): 8 s on 16 vCPUs (AMD EPYC).", "HSE06 relaxation of the host's own cell in our DFT code (5 atoms): 46 s on 8 vCPUs (Intel Xeon).", "HSE06 band edges of the host in our DFT code (5 atoms): 23 s on 8 vCPUs (Intel Xeon).", "DD-RSH-CAM single point, with a search for lower states, in our DFT code, 2 runs (60 atoms): 433 to 1,370 s each on 8 vCPUs (AMD EPYC, Intel Xeon).", "DD-RSH-CAM relaxation, with a search for lower states, in our DFT code, 9 runs (60 atoms): 430 to 1,938 s each on 8 vCPUs (AMD EPYC, Intel Xeon).", "DD-RSH-CAM band edges of the host in our DFT code (5 atoms): 13 s on 16 vCPUs (AMD EPYC).", "DD-RSH-CAM relaxation of the host's own cell in our DFT code (5 atoms): 74 s on 8 vCPUs (Intel Xeon).", "DD-RSH-CAM band edges of the host in our DFT code (5 atoms): 29 s on 8 vCPUs (AMD EPYC).", "HSE06 single point of a reference in our DFT code, 2 runs (2 to 32 atoms): 10 to 114 s each on 8 vCPUs (AMD EPYC).", "r²SCAN single point, with a search for lower states, in our DFT code, 3 runs (60 atoms): 32 to 75 s each on 8 vCPUs (AMD EPYC, Intel Xeon).", "r²SCAN single point of a reference in our DFT code, 2 runs (2 to 32 atoms): 9 to 12 s each on 8 vCPUs (AMD EPYC).", "G₀W₀ of the host in our DFT code (5 atoms): 7 s on 16 vCPUs (AMD EPYC).", "G₀W₀ of a doped supercell in our DFT code, 4 runs (60 atoms): 130 to 442 s each on 16 vCPUs (Intel Xeon)."]}